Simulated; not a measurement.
{"formula": "Ca10(PO4)6S", "space_group": "P-3", "property": "elastic stiffness", "method": {"name": "r²SCAN, from the stresses under strains of about 1% with the atoms relaxed, at 0 K", "program": "dft", "known_error": "In our tests of r²SCAN on semiconductors and insulators without moments, the bulk modulus was typically 6% from the measured one (167 crystals), and the shear modulus 4%, mostly too high (57)."}, "notes": ["The constants are the independent ones, in Voigt's notation, with x along a and y in the plane of a and b.", "The first three moduli are a polycrystal's, as Hill's means of Reuss's and Voigt's bounds, and they give the sound speeds and the Debye temperature. The hydrostatic bulk modulus is a single crystal's, in the limit of zero pressure. The minimum conductivity is Cahill's estimate of what vibrations alone would carry in the same solid fully disordered, at high temperature, and isn't the crystal's.", "An elastically stable crystal can still have unstable vibrations.", "The remaining notes are on the crystal's structure and ground state.", "The gap in r²SCAN is typically 20 to 30% too narrow, by our tests."], "structure": {"cell": {"a": 9.455, "c": 6.817}, "sites": [["Ca", "2d", "1/3", "2/3", 0.0137], ["Ca", "2d", "1/3", "2/3", 0.521], ["Ca", "6g", -0.0105, 0.2467, 0.2453], ["P", "6g", 0.0285, 0.6294, 0.2528], ["O", "6g", 0.069, 0.7632, 0.4076], ["O", "6g", 0.1006, 0.7138, 0.0557], ["O", "6g", 0.1153, 0.5314, 0.301], ["O", "6g", 0.1579, 0.4832, 0.7564], ["S", "1a", 0, 0, 0]], "relaxed_in": "r²SCAN", "starting_structure": "a calculated one from the Materials Project"}, "values": {"bulk_modulus_GPa": 89.7, "shear_modulus_GPa": 46.6, "young_modulus_GPa": 119, "poisson_ratio": 0.28, "elastically_stable": true, "elastic_constants_GPa": {"C11": 139, "C12": 47.8, "C13": 67.3, "C33": 176, "C44": 48.8, "C14": -1.1, "C15": -0.4}, "density_g_per_cm3": 3.15, "hydrostatic_bulk_modulus_GPa": 88.4, "bulk_modulus_bounds_GPa": [88.4, 91.0], "shear_modulus_bounds_GPa": [46.4, 46.8], "universal_anisotropy_index": 0.07, "bulk_over_shear_modulus": 1.93, "young_moduli_along_x_y_z_GPa": [109, 109, 127], "linear_compressibilities_along_x_y_z_per_TPa": [4.55, 4.55, 2.2], "longitudinal_sound_speed_km_per_s": 6.94, "transverse_sound_speed_km_per_s": 3.84, "mean_sound_speed_km_per_s": 4.28, "debye_temperature_K": 544, "minimum_lattice_thermal_conductivity_W_per_m_K": 1.5}, "ground_state": {"method": "r²SCAN", "program": "dft", "energy_above_hull_meV_per_atom": 0, "magnetic_order": "none"}, "run_times": {"this_property": ["r²SCAN relaxation in a fixed cell for the elastic constants, 5 runs (41 atoms, 36 k-points): from 15 s (3 steps) to 42 s (6 steps) on 16 vCPUs (AMD EPYC), summing to 2.6 min."]}}